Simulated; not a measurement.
{"property": "adsorption energy", "adsorbate": "TaCl5", "adsorbate_name": "tantalum pentachloride", "adsorbate_formula": "Cl5Ta", "surface": "bare rutile TiO₂(110)", "series": ["Adsorption of compounds of Ta on bare rutile TiO₂(110), changing the ligands", "Adsorption of the compounds MCl5 on bare rutile TiO₂(110), changing the central atom M", "Adsorption of TaCl5 on rutile TiO₂(110), changing how the surface is ended"], "definition": "The energy of the slab with one adsorbate, less those of the relaxed clean slab and the free adsorbate, so that a negative one means binding. It has no zero-point, thermal or spin–orbit term.", "method": "Plane-wave PAW DFT, with a dipole correction and Gaussian smearing of 0.01 eV, extrapolated to none. r²SCAN+rVV10 relaxed the slabs at a cutoff of 570 eV with a shifted 2×2 mesh. rev-vdW-DF2, RPBE-D3, HSE06-D3 and ωB97M-V are self-consistent single points on those structures, at 510 eV (570 for ωB97M-V). D3 is the dftd3 library's, with zero damping for RPBE and Becke–Johnson damping for HSE06. The free adsorbate is in a box, at Γ. The DFT code's cutoffs are the middle of a smooth edge, and its single points have its search for lower electronic states. The slab's runs have no spin, and that with the adsorbate was tested for a magnetic state.", "slab": "The slab was cut from the bulk crystal, with 3 trilayers, of which the lowest is held. Its back has split water, which stands in for the crystal below. Its cell has 78 O, 12 H and 36 Ti, and one adsorbate on one side, which is 0.87 per nm².", "search": "The learned potential PET-MAD with D3 and another learned potential proposed poses from 208 starts and 48 further moves. DFT took a few steps in 16 trials, and went on to relax 9. The search was for the whole molecule, and didn't look for its reactions, whose products may lie much lower. Starts were put in contact, so a barrier may lie between the gas and a structure here.", "known_errors": "Against 25 measured energies of small molecules on bare MgO, TiO₂ and ZnO, r²SCAN+rVV10 passed our check. It missed them by 0.12 eV on average (20% of their mean), always binding too strongly, and changes between like cases by 0.08 eV (23%). The other methods' errors in the energies were 9% in rev-vdW-DF2, 17% in RPBE-D3, 24% in HSE06-D3 and 19% in ωB97M-V. None of those adsorbates had Cl or Ta, so this case counts as unchecked. In 76 adsorptions of molecules on silicon and, less often, its oxide and nitride, mostly weak ones, the mean differences from our values corrected to CCSD(T) were 8% (0.05 eV) for r²SCAN+rVV10, 10% for rev-vdW-DF2, 12% for ωB97M-V, 15% for RPBE-D3 and 17% for HSE06-D3. In 70 random cases, two searches that were at least as thorough as this one differed by over 0.05 eV in five (by up to 1.2 eV, or about 50%), and in a sixth only one of them found a minimum with the molecule whole. So a lower structure is missed in a few per cent or more. In 25 cases, 1.3 to 2 times the area moved the energy by 0.02 eV on average (1%), and 0.19 at most. In 27 cases on nine crystalline faces, a slab half as thick again moved it by 0.01 eV on average (1%) and 0.08 at most, but on rutile TiO₂(110) the thickness moved it by up to 0.3 eV (12%).", "notes": ["Binding on this face swings with the number of layers. On the bare slab, split water is bound about 0.1 eV (8%) more strongly than the mean for six and seven layers, and NH₃ within 2% of it. The slab's highest filled level lies in its lower half, about 0.3 eV inside the upper half's gap."], "adsorption_energy_eV": {"r²SCAN+rVV10": -0.88, "rev-vdW-DF2": -0.7, "RPBE-D3": -0.72, "HSE06-D3": -1.15, "ωB97M-V": -0.94}, "agreement": "The 5 functionals agree on the sign. They span 0.45 eV, or 51% of r²SCAN+rVV10's value.", "lower_product_from_another_start": {"about": "So in r²SCAN+rVV10 the whole adsorbate is at best metastable. The barrier to this wasn't calculated and may be high, and other products may lie lower.", "binding": "It is split into Cl4Ta (bonded to the surface's O and Ti) and Cl (bonded to the surface's Ti). Within the adsorbate 1 Ta–Cl bond opened. Within the slab 1 Ti–O bond opened.", "energy_from_the_same_zero_eV": {"r²SCAN+rVV10": -2.65, "rev-vdW-DF2": -2.28, "RPBE-D3": -2.19, "HSE06-D3": -3.03, "ωB97M-V": -2.82}}, "log10_of_the_desorption_rate_per_s": {"about": "Only an estimate, which takes the binding energy for the barrier. Its prefactor of 1e16 per second is assumed, and could be off by two or three powers of ten. Each 0.1 eV of error in the energy is about another, and r²SCAN+rVV10 mostly binds too strongly, so the true rate is probably higher, and may lie outside the range. A reaction may come first.", "150 °C": {"r²SCAN+rVV10": 6, "range_over_the_functionals": [2, 8]}, "300 °C": {"r²SCAN+rVV10": 8, "range_over_the_functionals": [6, 10]}}, "in_r²SCAN+rVV10": {"geometry": {"about": "A bond here is a distance within 0.4 Å of the sum of two covalent radii, or 0.3 Å with H.", "binding": "2 of its Cl are each bonded to 1 Ti of the surface.", "bonds_to_the_surface": {"adsorbate Cl (which had bonds to 1 Ta) to surface Ti (which had bonds to 5 O)": {"ang": [2.87, 2.87], "bond_index_ICOBI": [0.14, 0.13]}}, "height_of_its_lowest_Cl_over_the_outermost_O_ang": 1.45, "its_most_changed_bonds_free_and_adsorbed_ang": {"Ta–Cl": [[2.267, 2.309], [2.319, 2.361], [2.267, 2.236], [2.319, 2.298]]}, "largest_move_in_the_slab_but_for_H_ang": {"O": 0.05}, "shortest_distance_to_its_periodic_images_ang": 7.52}, "parts_of_the_energy_eV": {"straining_the_slab": 0.07, "straining_the_adsorbate": 0.06, "joining_the_two_in_those_shapes": -1.01}, "rVV10's_term_within_the_whole_eV": -0.48, "bader_charges_e": {"net_on_the_adsorbate's_atoms": 0.05, "at_its_closest_bonds_before_and_after": {"adsorbate Cl (which had bonds to 1 Ta)": [-0.54, -0.56], "surface Ti (which had bonds to 5 O)": [2.33, 2.33]}}, "dipole_of_the_free_adsorbate_debye": 0.01, "shift_of_the_vacuum_level_on_adsorption_eV": -0.8, "vibrations": {"about": "Harmonic and unscaled. The slab is fixed but for atoms bonded to the adsorbate (unless 6.5 or more times as heavy as their partner), so some modes are partly the slab's. The zero-point change is with all of it fixed. The adsorbed list has only modes with over 12% of their kinetic energy on the adsorbate. Modes against the surface are rough, and those under 100 cm⁻¹ aren't listed.", "free_per_cm": [406, 405, 405, 365, 332, 188, 187, 167, 141, 141], "adsorbed_per_cm": [425, 417, 394, 382, 361, 351, 297, 205, 178, 167, 152, 139], "change_of_zero_point_energy_on_adsorption_eV": 0.02}, "other_relaxed_structures": [{"binding": "Its Cl is near enough to the surface's Ti for a long or partial bond.", "closest_bonds": ["adsorbate Cl (which had bonds to 1 Ta) to surface Ti (which had bonds to 5 O), 3.08 Å"], "energy_from_the_same_zero_eV": -0.71}], "structure": {"about": "In Å, from the slab's nearest atom, with z along the outward normal.", "cell_ang": [[10.972, 0.0, 0.0], [3.312, 10.46, 0.0], [0.0, 0.0, 31.0]], "adsorbate": ["Ta -1.53 -0.12 4.34", "Cl -3.44 1.05 4.32", "Cl -1.45 -1.64 5.99", "Cl 0.23 0.03 2.86", "Cl -0.45 1.47 5.60", "Cl -2.44 -1.74 2.89"], "nearest_atoms_of_the_slab": ["Ti 0.00 0.00 0.00", "Ti -2.38 -1.74 0.02", "O -4.29 0.86 1.40", "O 1.93 -0.10 0.27", "O 0.48 1.87 0.27", "O -4.31 -1.64 0.27", "O -2.86 -3.61 0.28", "O -1.91 0.12 0.26", "O -0.46 -1.86 0.25", "O 1.90 -2.60 1.41", "O -0.48 -4.35 1.42", "O -1.91 2.58 1.42"]}}, "orbital_levels_from_the_vacuum_eV": {"about": "A thin slab's edges differ from a thick crystal's, and may be those of either face. An empty level within 1.2 eV of the vacuum is left out.", "r²SCAN+rVV10": {"clean_slab_over_the_whole_zone": {"highest_filled": -7.53, "lowest_empty": -5.3}, "free_adsorbate": {"highest_filled": -8.12, "lowest_empty": -4.33}, "clean_slab_on_the_mesh": {"highest_filled": -7.59, "lowest_empty": -5.22}, "with_the_adsorbate_on_the_mesh": {"highest_filled": -6.79, "lowest_empty": -4.58, "shares_of_those_on_the_adsorbate": [0.0, 0.94]}}, "HSE06": {"clean_slab_over_the_whole_zone": {"highest_filled": -8.26, "lowest_empty": -4.88}, "free_adsorbate": {"highest_filled": -8.75, "lowest_empty": -4.07}, "clean_slab_on_the_mesh": {"highest_filled": -8.33, "lowest_empty": -4.82}, "with_the_adsorbate_on_the_mesh": {"highest_filled": -7.52, "lowest_empty": -4.31, "shares_of_those_on_the_adsorbate": [0.0, 0.95]}}}, "runs_below": "They are those on the slab with its adsorbate, and any that ran out of memory. The references' had like inputs, and are left out with their warnings. The first steps were stopped after six on purpose, which the DFT code can call a failure.", "run_times": ["relaxations with a learned potential, and not DFT (132 atoms): 19 s on one shared H100.", "search for poses with the learned potential PET-MAD-S 1.6.0 and D3 (132 atoms): 1,017 s on 16 vCPUs (Intel Xeon).", "r²SCAN+rVV10 first steps from several poses in the DFT code, 5 runs (132 atoms): 708 to 1,614 s each on 8 vCPUs (AMD EPYC, Intel Xeon).", "r²SCAN+rVV10 relaxation, 8 runs (132 atoms): 161 to 4,535 s each on 8 vCPUs (AMD EPYC, Intel Xeon).", "r²SCAN+rVV10 forces at displaced structures, for vibrations, in the DFT code (132 atoms): 4,757 s on 8 vCPUs (Intel Xeon).", "r²SCAN+rVV10 single point, 3 runs (132 atoms): 458 to 596 s each on 16 vCPUs (AMD EPYC, Intel Xeon).", "rev-vdW-DF2 and RPBE single points, 2 runs (132 atoms): 152 to 400 s each on 8 vCPUs (AMD EPYC, Intel Xeon).", "HSE06 single point, 2 runs (132 atoms): 996 to 2,005 s each on 16 vCPUs (AMD EPYC, Intel Xeon).", "run in the DFT code that needed more memory, 2 runs: 2,111 to 3,781 s each on 16 vCPUs (AMD EPYC, Intel Xeon).", "ωB97M-V single point, 2 runs (132 atoms): 2,398 to 4,053 s each on 32 vCPUs (AMD EPYC, Intel Xeon)."]}